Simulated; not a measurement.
{"formula": "RbLiPuO3", "space_group": "P2_1/m", "property": "magnetic ground state among collinear orders", "method": {"name": "r²SCAN", "program": "dft", "known_error": "On compounds of Ce, Yb and the actinides in our tests, it told rightly whether a magnet has a net moment or is an antiferromagnet in 29 of 41, and gave moments to 30 of 43 that have no magnetic order."}, "notes": ["The moments are spins alone, and a site's is that within a sphere whose radius is about 0.4 of its atom's shortest bond.", "A label such as O1 counts that element's sites, in the structure's order.", "The values with spin–orbit coupling rest on a further run, with no atom moved and the spins started along c. All the others leave it out. A small change in an actinide's spin doesn't show that the coupling matters little.", "A partly filled 5f shell has several states in r²SCAN, and a calculation can end in one that is up to 0.1 eV per atom above the lowest, with another gap and another ranking of the magnetic orders.", "The moments on plutonium are the spins alone, without the orbital moment, which opposes the spin and is usually as large or larger. The real moments on plutonium, and their order, may be quite different, or they may vanish.", "r²SCAN puts the filled 5f levels of plutonium too high and the empty ones too low, so the real gap may be much wider than r²SCAN's, as it was by 1.5 to 2 eV in our tests of three dioxides.", "With spin–orbit coupling a gap in r²SCAN is usually too narrow, so it needn't be nearer the real one than the gap without."], "caution": "Some of these results are doubtful; see the notes after them.", "structure": {"cell": {"a": 7.743, "b": 3.559, "c": 7.709, "beta": 107.8}, "sites": [["Rb", "2e", 0.245, 0.25, 0.2909], ["Li", "2e", 0.906, 0.25, 0.4286], ["Pu", "2e", 0.3411, 0.25, 0.8205], ["O", "2e", 0.0603, 0.25, 0.6729], ["O", "2e", 0.6436, 0.25, 0.3497], ["O", "2e", 0.6419, 0.25, 0.9775]], "relaxed_in": "r²SCAN", "starting_structure": "a calculated one from the Alexandria database"}, "values": {"magnetic_order": "ferromagnetic", "kind_of_order_is_decided_in_this_method": false, "net_moment_μB_per_formula_unit": 4.0, "magnetisation_T": 0.46, "site_moments_μB": {"Pu": 3.49, "O1": -0.05, "O2": -0.04, "O3": -0.06}, "with_spin_orbit": {"sizes_of_spin_moments_μB": {"Pu": 3.33}, "net_spin_moment_μB_per_formula_unit": 3.85}, "without_it_on_the_same_k_points": {"sizes_of_spin_moments_μB": {"Pu": 3.49}, "net_spin_moment_μB_per_formula_unit": 4.0}, "list_of_orders": [{"order": "parallel spins", "energy_meV_per_magnetic_atom": 0}, {"order": "spins opposed in none of the Pu–Pu pairs at 3.56 Å, none at 6.29 Å and all at 6.41 Å", "energy_meV_per_magnetic_atom": 0.1}, {"order": "spins opposed in none of the Pu–Pu pairs at 3.56 Å, all at 6.29 Å and all at 6.41 Å", "energy_meV_per_magnetic_atom": 0.4}, {"order": "spins opposed in none of the Pu–Pu pairs at 3.56 Å, all at 6.29 Å and none at 6.41 Å", "energy_meV_per_magnetic_atom": 0.4}]}, "ground_state": {"method": "r²SCAN", "program": "dft", "energy_above_hull_meV_per_atom": 19}, "notes_on_the_results": {"notes": ["By their coarse meshes of k-points, the list's energies can be several meV off.", "The magnetic order is undecided, since the lowest states are too close to rank with confidence. One of them has opposed spins and no net moment, and the values are for another.", "This is the lowest state found from ten collinear starts. The list's distances and energies, per Pu, are from rougher runs with fewer k-points, on the structure relaxed from parallel spins. With the full k-points, and relaxed only where that promised a gain, the best other state lies 0.1 meV per Pu higher. In the rougher runs, an opposed order at +3.2 meV per Pu has a gap in r²SCAN that is 0.38 eV wider than parallel spins'. The list leaves out further states, from +3.2 up."]}}